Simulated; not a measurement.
{"formula": "Na2CeCuCl8", "space_group": "P-1", "property": "magnetic ground state among collinear orders", "method": {"name": "r²SCAN+U+rVV10 (U = 3 eV on Cu)", "program": "dft", "known_error": "It can choose the wrong order, or give one to a crystal that really has none, and on three antiferromagnets of divalent Cu in our tests, r²SCAN with a U made the strongest coupling 1.3 to 1.9 times the measured one."}, "notes": ["The moments are spins alone, and a site's is that within a sphere whose radius is about 0.4 of its atom's shortest bond.", "A label such as Cl1 counts that element's sites, in the structure's order.", "In our tests on five chlorides and bromides, the gap in r²SCAN with a U was up to 1.5 eV too narrow."], "caution": "Some of these results are doubtful; see the notes after them.", "structure": {"cell": {"a": 6.105, "b": 6.316, "c": 7.89, "alpha": 86.24, "beta": 85.93, "gamma": 85.53}, "sites": [["Na", "2i", 0.4838, 0.4805, 0.2725], ["Ce", "1a", 0, 0, 0], ["Cu", "1b", 0, 0, 0.5], ["Cl", "2i", 0.2128, 0.1355, 0.2588], ["Cl", "2i", 0.222, 0.6985, 0.5066], ["Cl", "2i", 0.2524, 0.6492, 0.0039], ["Cl", "2i", 0.2567, 0.1632, 0.7586]], "relaxed_in": "r²SCAN+U+rVV10 (U = 3 eV on Cu)", "starting_structure": "a calculated one from the Alexandria database"}, "values": {"magnetic_order": "antiferromagnetic", "kind_of_order_is_decided_in_this_method": true, "net_moment_μB_per_formula_unit": 0.0, "site_moments_μB": {"Cu": [0.61, -0.61], "Cl1": [0.07, -0.07], "Cl2": [0.07, -0.07]}, "list_of_orders": [{"order": "the ground state's order (spins opposed in all of the Cu–Cu pairs at 6.11 Å, none at 6.32 Å and none at 7.89 Å)", "energy_meV_per_magnetic_atom": -1.0}, {"order": "spins opposed in none of the Cu–Cu pairs at 6.11 Å, all at 6.32 Å and none at 7.89 Å", "energy_meV_per_magnetic_atom": -1.0}, {"order": "spins opposed in all of the Cu–Cu pairs at 6.11 Å, none at 6.32 Å and all at 7.89 Å", "energy_meV_per_magnetic_atom": -0.9}, {"order": "spins opposed in none of the Cu–Cu pairs at 6.11 Å, all at 6.32 Å and all at 7.89 Å", "energy_meV_per_magnetic_atom": -0.9}, {"order": "parallel spins", "energy_meV_per_magnetic_atom": 0}]}, "ground_state": {"method": "r²SCAN+U+rVV10", "program": "dft", "energy_above_hull_meV_per_atom": 54}, "notes_on_the_results": {"notes": ["By their coarse meshes of k-points, the list's energies can be several meV off.", "Spins are opposed in all of the Cu–Cu pairs at 6.11 Å and in none at 6.32 Å. The spins form alternating (100) layers, 6.1 Å apart. With its spins parallel, the net moment is 1.00 μB per formula unit, which counts the spin outside the spheres too.", "This is the lowest state found from 13 collinear starts. The list's distances and energies, per Cu, are from rougher runs with fewer k-points, on the structure relaxed from parallel spins. With the full k-points, and relaxed only where that promised a gain, this state lies 1.0 meV per Cu below parallel spins. Relaxing this order promised next to no gain, so its structure is the one to which the parallel start relaxed. The list leaves out further states, from 0.0 up.", "The electrons with a U may settle in several states, and this is the lowest that a search found in this cell."]}}